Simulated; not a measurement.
{"formula": "Ce3AsS5Cl2", "space_group": "Cc", "property": "electric field gradients and quadrupole couplings", "method": {"name": "r²SCAN", "program": "dft", "known_error": "In our tests on 74 crystals, none a known magnet or with a U, 83 quadrupole couplings lay typically 10% from the measured ones, but small ones can be far off, and in four salts with nearly degenerate d orbitals Fe's Mössbauer splittings were mostly 1.6 to 3 times too large."}, "notes": ["The gradients are for atoms at rest. Vzz is the tensor's principal value of largest size. A coupling is the size of eQVzz/h, for the isotope's tabulated quadrupole moment Q (Stone, IAEA, INDC(NDS)-0833, 2021). A site's number counts its element's sites in the structure's order.", "Spin–orbit coupling is left out, which can move the gradients at and beside Ce. In our tests it moved some heavy elements' by next to nothing, and Bi's in Bi₂Se₃ by over half.", "The gradients are those of the magnetic state, whose order, uneven filling of the orbitals or slight distortion can give a site a gradient or an asymmetry that the structure's symmetry forbids. Where it makes a site's atoms differ, the largest is given. An NQR line leaves out the hyperfine field of that order, which would split it.", "The remaining notes are on the crystal's structure and ground state.", "r²SCAN leaves the 4f electron of trivalent Ce at the Fermi level, which can make an insulator a metal. A partly filled 4f shell has several states in r²SCAN, and a calculation can end in one that is up to 0.1 eV per atom above the lowest.", "r²SCAN can choose the wrong magnetic order, or give one to a crystal that really has none."], "caution": "Some of these results are doubtful; see the notes after them.", "structure": {"cell": {"a": 22.076, "b": 7.002, "c": 7.081, "beta": 98.93}, "sites": [["Ce", "4a", 0, 0.2023, 0], ["Ce", "4a", 0.1532, 0.2082, 0.6487], ["Ce", "4a", 0.2996, 0.2116, 0.1354], ["As", "4a", 0.4537, 0.189, 0.9454], ["S", "4a", 0.0308, 0.4237, 0.6663], ["S", "4a", 0.0731, 0.0537, 0.3299], ["S", "4a", 0.2293, 0.0534, 0.3941], ["S", "4a", 0.3864, 0.0509, 0.4735], ["S", "4a", 0.4185, 0.4158, 0.1305], ["Cl", "4a", 0.1606, 0.3893, 0.0167], ["Cl", "4a", 0.2846, 0.398, 0.7681]], "relaxed_in": "r²SCAN", "starting_structure": "a guess, made by putting other elements into another crystal's structure, and relaxing or resizing it with learned potentials"}, "values": {"sites": {"Ce1": {"Vzz_1e21_V_per_m2": null}, "Ce2": {"Vzz_1e21_V_per_m2": null}, "Ce3": {"Vzz_1e21_V_per_m2": null}, "As": {"Vzz_1e21_V_per_m2": -16.7, "asymmetry": 0.06, "isotope": "75As", "quadrupole_coupling_size_MHz": 126, "highest_NQR_line_MHz": 63.0}, "S1": {"Vzz_1e21_V_per_m2": 15.6, "asymmetry": 0.07, "isotope": "33S", "quadrupole_coupling_size_MHz": 26.2, "highest_NQR_line_MHz": 13.1}, "S2": {"Vzz_1e21_V_per_m2": 1.52, "asymmetry": 0.55, "isotope": "33S", "quadrupole_coupling_size_MHz": 2.55, "highest_NQR_line_MHz": 1.34}, "S3": {"Vzz_1e21_V_per_m2": -0.78, "asymmetry": 0.25, "isotope": "33S", "quadrupole_coupling_size_MHz": 1.32, "highest_NQR_line_MHz": 0.665}, "S4": {"Vzz_1e21_V_per_m2": 15.7, "asymmetry": 0.32, "isotope": "33S", "quadrupole_coupling_size_MHz": 26.4, "highest_NQR_line_MHz": 13.4}, "S5": {"Vzz_1e21_V_per_m2": 15.1, "asymmetry": 0.2, "isotope": "33S", "quadrupole_coupling_size_MHz": 25.4, "highest_NQR_line_MHz": 12.8}, "Cl1": {"Vzz_1e21_V_per_m2": 3.88, "asymmetry": 0.88, "Vzz_axis": "at 33° to its shortest bond (to Ce)", "isotope": "35Cl", "quadrupole_coupling_size_MHz": 7.66, "highest_NQR_line_MHz": 4.29}, "Cl2": {"Vzz_1e21_V_per_m2": 4.66, "asymmetry": 0.85, "Vzz_axis": "at 34° to its shortest bond (to Ce)", "isotope": "35Cl", "quadrupole_coupling_size_MHz": 9.2, "highest_NQR_line_MHz": 5.12}}}, "ground_state": {"method": "r²SCAN", "program": "dft", "energy_above_hull_meV_per_atom": 0, "magnetic_order": "ferromagnetic", "kind_of_order_is_decided_in_this_method": false}, "notes_on_the_results": {"notes": ["In 10²¹ V/m², Vzz comes out as +6.31 (asymmetry 0.41) at Ce1, +4.71 (asymmetry 0.90) at Ce2 and −6.57 (asymmetry 0.92) at Ce3. That isn't given as a value, since the f shell may be partly filled, and this calculation can't be relied on for which of its orbitals are filled.", "By Löwdin's projections, Cl1's p orbital along the axis of Vzz holds 1.77 electrons, and the two across it 1.85 each on average; Cl2's p orbital along the axis of Vzz holds 1.76 electrons, and the two across it 1.86 each on average. These counts move charge from anions to cations, so they compare only between sites with like neighbours, and to about 0.03 electron. In our tests an imbalance of under 0.2 electron followed the gradient poorly.", "Where the asymmetry is near 1, Vzz's sign and axis say little.", "The remaining notes are on the crystal's structure and ground state.", "The magnetic order is undecided, since the runs disagree on how the lowest states rank.", "Beside the open 4f shell of trivalent Ce, the gap in r²SCAN usually opens at the 4f levels, and one of this size was typically a third of HSE06's in our tests."]}, "run_times": {"this_property": ["r²SCAN single point with electric field gradients (22 atoms, 100 k-points, spin-polarised): 24 min on 16 vCPUs (Intel Xeon).", "r²SCAN single point (22 atoms, 100 k-points, spin-polarised): 28 min on 16 vCPUs (Intel Xeon).", "Together these used 14 vCPU-hours."]}}